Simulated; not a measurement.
{"formula": "Ag15In4Sn", "space_group": "P4/mmm", "property": "plasma frequency and Fermi velocity", "method": {"name": "r²SCAN", "program": "The DFT code and BoltzTraP2 26.3.1", "known_error": "In our tests on 28 metals, its plasma frequencies missed the measured ones by 13% in the median and were mostly too high, most of all in the magnets Fe and FeSn, at 1.7 and 2.6 times the measured."}, "notes": ["BoltzTraP2 interpolated the bands from 7095 irreducible k-points. The sums over the Fermi surface are at 300 K, without spin–orbit coupling. The plasma frequency is Drude's, unscreened. All electrons are taken to have one mean free path λ, which isn't calculated. Correlations that make electrons heavier are left out.", "The remaining notes are on the crystal's structure and ground state.", "r²SCAN puts grey tin, the reference for Sn, about 0.1 eV per atom too far below white tin, the metal (against the real difference in Mehl et al., arXiv:2010.07168). So a metal's formation energy can be about 0.1 eV too high for each Sn atom, as our fit to measured intermetallics also finds, with a wide scatter. That changes its energy above the hull only where elemental Sn is a competing phase."], "values": {"plasma_frequency_eV": 7.35, "rms_fermi_velocity_1e5_m_per_s": 11.5, "resistivity_times_mean_free_path_1e-16_ohm_m2": 11.0, "lowest_plasma_frequency_eV": 6.96, "highest_plasma_frequency_eV": 7.54, "resistivity_times_mean_free_path_along_best_axis_1e-16_ohm_m2": 10.3, "resistivity_times_mean_free_path_along_worst_axis_1e-16_ohm_m2": 12.5}, "structure": {"cell": {"a": 4.191, "c": 21.002}, "sites": [["Ag", "1a", 0, 0, 0], ["Ag", "2e", 0, 0.5, 0.5], ["Ag", "2g", 0, 0, 0.2011], ["Ag", "2g", 0, 0, 0.4004], ["Ag", "4i", 0, 0.5, 0.1015], ["Ag", "4i", 0, 0.5, 0.3009], ["In", "2h", 0.5, 0.5, 0.201], ["In", "2h", 0.5, 0.5, 0.4005], ["Sn", "1c", 0.5, 0.5, 0]], "relaxed_in": "r²SCAN", "starting_structure": "a calculated one from the Alexandria database"}, "ground_state": {"method": "r²SCAN", "program": "dft", "energy_above_hull_meV_per_atom": 20, "magnetic_order": "none"}, "notes_on_the_results": {"notes": ["The plasma frequency is 7.54 eV in the ab plane and 6.96 along c, with a root mean square of 7.35. On their own k-mesh, these sums have 0.29 states per eV and atom at the Fermi level.", "The resistivity times λ is 10.3 × 10⁻¹⁶ Ω m² in the ab plane and 12.5 along c, with a harmonic mean of 11.0."]}, "run_times": {"this_property": ["r²SCAN single point with band energies, 35 runs (20 atoms, 128 k-points): from 27 s (bands at 40 k-points) to 2.7 min (bands at 440 k-points) on 16 vCPUs, summing to 41 min.", "BoltzTraP2, band interpolation and Boltzmann transport, 6 runs (20 atoms, 13 bands): from 11 s (40 irreducible k-points) to 69 s (2,640 irreducible k-points) on 4 vCPUs (Intel Xeon), summing to 2.7 min.", "BoltzTraP2, band interpolation and Boltzmann transport (20 atoms, 13 bands, 7,095 irreducible k-points): 4.6 min on 32 vCPUs (AMD EPYC).", "Together these used 14 vCPU-hours."]}}